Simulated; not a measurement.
{"step": "CH2C(O)CHC(C)O* → CH2C(O)CC(C)O* + H*", "face": "Mo(321)", "about": "Part of a network of reactions for the thermal atomic layer deposition of Mo on itself. The slab was cut from the crystal at rev-vdW-DF2's lattice (a = 3.149 Å), and is 8.2 Å thick, with its lowest 45% of atoms held. It has narrow (110) terraces, between close-packed steps. In rev-vdW-DF2's tests of this slab with Cl, CO and an adatom, a finer k-mesh than the energies' moved an energy of adsorption by up to 0.02 eV (0.9%), a wider cell (where the site was the same) by 0.010 eV (0.5%), and more held layers by 0.007 eV (0.4%), where the percentages are of those energies' mean size.", "method": "Plane-wave PAW DFT in our DFT code. rev-vdW-DF2 made the structures and vibrations, from starts that learned potentials proposed, and r²SCAN+rVV10, optB88-vdW and RPBE are single points on those structures. optB88-vdW is close kin to rev-vdW-DF2, so their agreement shows little, and RPBE has no dispersion, so it binds large fragments too weakly. A star marks what is adsorbed. Each fragment is alone in its cell on a clean face, where a film that grows is crowded and rough. Energies are electronic, with no zero-point energy unless they say so. The slab is Mo66, with its lowest 30 atoms held, in a cell of 1.11 nm² by 22.5 Å, with a dipole correction. Its k-mesh is 2×2 shifted for structures and 3×3 for energies, which are extrapolated from a Gaussian smearing of 0.2 eV. Each energy had a search for lower electronic states. rev-vdW-DF2's also tested for a magnet, and the other methods have spin only where it found one. Wavenumbers are with the slab held still, so by the reduced mass the stretch of a bond to one of its atoms is too low, by up to about half where that atom is much the lighter. Reactants and products are each at their lowest found, and apart, from runs that aren't among those timed here. Atoms count as bonded within 1.22 times the sum of their covalent radii plus 0.1 Å, and hollows of different stacking aren't told apart.", "search": "The learned potential PET-MAD began 18 scans and 40 guesses with the bonds half made, and refined the lowest, which it also tried at 24 other places. Another learned potential climbed from 32 copies of the lowest tops. DFT tried 2 of the lowest paths, and a lower one may exist. Moves between sites and conformers are taken to be faster than the step. One calculator jumped between all these structures, which is the likely cause of any warning on its trajectory's energy.", "known_errors": ["Against 15 barriers of small molecules on Ru, Rh, Ir and NiAl, derived from measurements (three are those of functionals that match molecular beams, one of them RPBE), the mean absolute error was 0.41 eV (46% of the mean size) in rev-vdW-DF2, 0.50 (55%) in r²SCAN+rVV10, 0.35 (39%) in optB88-vdW and 0.16 (18%) in RPBE. On average rev-vdW-DF2 put the 7 from the gas 0.56 eV (77%) too low, the 5 splittings on the surface 0.29 eV (31%) too low and the 3 recombinations 0.28 eV (22%) too high. In rev-vdW-DF2, 29 differences between them of over 0.2 eV (0.87 on average) were 58% off, and 86% had the right sign. So rev-vdW-DF2 missed our pass mark (0.2 eV and 25%, with differences under 50% off and 85% right in sign). RPBE met it. Trends between faces are barely tested. No measured case had a halogen, a precursor or a large ligand, or was on Mo or a silicide.", "A random 162 steps were searched again on PET-MAD alone, about three times as hard and from another seed. In rev-vdW-DF2 its top was over 0.1 eV lower (about 14% of a typical barrier) in 24, and that much higher in 11. Only 10 of the lower ones were converged saddles that lead to the products, and those were at most 0.5 eV lower.", "As a test of the program alone, VASP made r²SCAN+rVV10 single points on the same structures for 1099 steps of smaller fragments without spin. Its barriers differed from our DFT code's by a mean 0.004 eV (0.6% of their mean size), and by at most 0.03."], "outcome": "The top is a saddle that was converged on DFT's forces, with a negative curvature along its mode. DFT relaxations from its two sides gave the structures before and after it. Those could stop at 0.05 eV/Å, so either may be a shelf and no true minimum.", "top_above_the_reactants_eV": {"rev-vdW-DF2": 1.07, "r²SCAN+rVV10": 1.12, "optB88-vdW": 1.28, "RPBE": 1.29, "range": "0.22 eV, 18% of their mean size (0.21 eV without RPBE)"}, "reaction_energy_eV": {"rev-vdW-DF2": -0.05, "r²SCAN+rVV10": -0.11, "optB88-vdW": 0.12, "RPBE": 0.12, "range": "0.23 eV, of values near zero (0.23 eV without RPBE)", "signs": "differ"}, "rates": {"about": "By transition-state theory, at kT/h over the highest in free energy of the top and the two sides, with no tunnelling, diffusion or count of equivalent paths. Where two fragments meet, a constant is per site, and is to be multiplied by both coverages. The adsorbate's atoms vibrate harmonically on a rigid slab, with imaginary modes and those under 50 cm⁻¹ raised to that, which understates the entropy of what is loosely bound.", "°C": [200, 300, 400], "forward": {"rev-vdW-DF2_zero_point_change_to_the_top_eV": -0.2, "rev-vdW-DF2_prefactor_over_the_top_at_300_°C_per_s": "8.1e+12", "log10_rate_constant_per_s": {"rev-vdW-DF2": [3.6, 5.3, 6.5], "r²SCAN+rVV10": [3.1, 4.9, 6.1], "optB88-vdW": [1.3, 3.4, 4.9], "RPBE": [1.2, 3.3, 4.8], "range": [2.4, 2.0, 1.7], "range_without_RPBE": [2.3, 1.9, 1.6]}}, "backward": {"rev-vdW-DF2_zero_point_change_to_the_top_eV": -0.05, "rev-vdW-DF2_prefactor_over_the_top_at_300_°C_per_s": "1.0e+13", "log10_rate_constant_per_s": {"rev-vdW-DF2": [1.6, 3.6, 5.1], "r²SCAN+rVV10": [0.4, 2.7, 4.3], "optB88-vdW": [1.1, 3.2, 4.7], "RPBE": [1.0, 3.1, 4.7], "range": [1.2, 0.9, 0.8], "range_without_RPBE": [1.2, 0.9, 0.8]}}}, "in_rev-vdW-DF2": {"apart": {"CH2C(O)CHC(C)O*": "C to 3 Mo (×2); O to 1 Mo; C to 1 Mo (×3); O to 3 Mo", "CH2C(O)CC(C)O*": "C to 4 Mo; C to 3 Mo; O to 2 Mo (×2); C to 2 Mo (×2); C to 1 Mo; H to 1 Mo", "H*": "H to 2 Mo"}, "along_the_path": {"before": {"eV_against_the_top_on_the_structures_mesh": -0.43, "parting_C4–H5_Å": 1.14, "bonded": "C to 4 Mo; C to 3 Mo; O to 2 Mo (×2); C to 2 Mo (×2); H to 1 Mo (×2); C to 1 Mo"}, "top": {"eV_against_the_top_on_the_structures_mesh": 0.0, "parting_C4–H5_Å": 1.61, "bonded": "C to 4 Mo; C to 3 Mo; O to 2 Mo (×2); C to 2 Mo (×2); H to 1 Mo (×2); C to 1 Mo"}, "after": {"eV_against_the_top_on_the_structures_mesh": -1.03, "parting_C4–H5_Å": 3.18, "bonded": "C to 4 Mo; C to 3 Mo; O to 2 Mo (×2); C to 2 Mo (×2); H to 3 Mo; C to 1 Mo; H to 1 Mo"}}, "at_the_top": {"bonds_to_the_slab_Å": {"C1–Mo(s)": [2.1, 2.17, 2.21, 2.41], "C2–Mo(s)": [2.32, 2.59, 2.6], "O3–Mo(s)": [2.13, 2.15], "C4–Mo(s)": [2.21, 2.4], "H5–Mo(s)": [1.82], "C6–Mo(s)": [2.37], "C7–Mo(s)": [2.29, 2.48], "H8–Mo(s)": [2.09], "O10–Mo(s)": [2.15, 2.17]}, "own_bonds_Å": {"C1–C2": 1.44, "C2–O3": 1.4, "C2–C4": 1.46, "C4–C6": 1.47, "C6–C7": 1.43, "C7–H8": 1.14, "C6–O10": 1.39}, "bader_charge_e": -3.01, "bader_charges_e": {"C1": -0.86, "C2": 0.34, "O3": -1.04, "C4": -0.34, "C6": 0.37, "C7": -0.32, "O10": -1.08}, "work_function_eV": {"clean": 4.45, "with_it": 4.56}, "d_band_centre_of_the_bonded_atoms_when_clean_eV": -0.2, "largest_move_of_a_slab_atom_Å": 0.19, "wavenumbers_cm-1": "1034i 205 217 263 298 338 358 374 402 415 436 467 469 526 570 584 669 710 805 874 953 1014 1112 1152 1230 1263 1351 1553 2501 3015", "structure_Å": "C1 0.00 0.00 0.16; C2 -1.16 0.47 0.86; O3 -1.95 -0.50 1.50; C4 -1.63 1.83 0.64; H5 -0.60 2.98 1.12; C6 -2.99 2.25 0.99; C7 -3.33 3.64 0.91; H8 -2.49 4.32 1.28; H9 -4.29 3.91 1.36; O10 -3.94 1.38 1.50; Mo(s) 0.64 -1.30 -1.46; Mo(s) -1.38 0.64 -1.44; Mo(s) 1.54 1.16 -0.69; Mo(s) -1.36 -1.98 0.07; Mo(s) -3.54 -0.25 0.12; Mo(s) -0.44 3.13 -0.69; Mo(s) -3.39 2.56 -1.33; Mo(s) -2.46 5.03 -0.69; Mo(s) -5.56 1.63 0.10"}}, "run_times": ["a search for a fragment's poses with the learned potential PET-MAD (76 atoms): 698 s on 16 vCPUs (Intel Xeon).", "a search for a step's saddles with the learned potential PET-MAD (76 atoms): 473 s on 16 vCPUs (Intel Xeon).", "rev-vdW-DF2 search for a saddle and its ends in our DFT code, with the learned potential PET-MAD choosing the steps (76 atoms): 1,054 s on 16 vCPUs (Intel Xeon).", "rev-vdW-DF2 relaxation of a slab in our DFT code (66 atoms): 29 s on 16 vCPUs (AMD EPYC).", "rev-vdW-DF2 single point on a slab in our DFT code, with a search for lower electronic states, 3 runs (66 to 76 atoms): 15 to 424 s each on 16 vCPUs (AMD EPYC, Intel Xeon).", "r²SCAN+rVV10 single point on a slab in our DFT code, with a search for lower electronic states, 2 runs (66 to 76 atoms): 109 to 293 s each on 16 vCPUs (AMD EPYC, Intel Xeon).", "optB88-vdW single point on a slab in our DFT code, with a search for lower electronic states, 2 runs (66 to 76 atoms): 31 to 70 s each on 16 vCPUs (AMD EPYC, Intel Xeon).", "RPBE single point on a slab in our DFT code, with a search for lower electronic states, 2 runs (66 to 76 atoms): 29 to 39 s each on 16 vCPUs (AMD EPYC).", "searches for saddles and their ends with a learned potential, and not DFT (76 atoms): 12 s on one shared H100.", "rev-vdW-DF2 force constants of an adsorbate by finite differences in our DFT code, 2 runs (76 atoms): 396 to 811 s each on 16 vCPUs (AMD EPYC, Intel Xeon)."]}